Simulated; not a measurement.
{"subject": "Diffusion of one Re adatom on W(100)", "series": ["Adatoms on W(100), in which the adatom changes", "Re adatoms on metals' bcc (100) faces, in which the substrate's metal changes"], "substrate": "The cell has W₉₆ and one adatom, in 12.65 × 12.65 Å at 90°, and is 23.4 Å high. It was cut from the bcc crystal (a = 3.162 Å in r²SCAN+rVV10), and its lowest 32 atoms are held. The clean slab was relaxed in each semilocal method, also from one random shake, after which it distorted by up to 0.27 Å in r²SCAN+rVV10 (which lowers the cell by 1.60 eV). Each method keeps its own lowest structure, and the others' began from r²SCAN+rVV10's. No other reconstruction was tried, whatever the real face does.", "method": {"r²SCAN+rVV10": "Plane-wave PAW in the DFT code, with a cutoff of 450 eV (the middle of a smooth one), 3 × 3 k-points centred on Γ, Gaussian smearing of 0.15 eV extrapolated to zero, and a dipole correction. Spin is collinear, with a free moment. Each site and saddle is converged to 0.03 eV/Å on DFT's own forces, and each saddle's DFT curvature along its path is negative or nearly zero, unless a doubt says otherwise. Forces had an SCF tolerance of 1e-6 eV an atom, which is looser than the default. Each energy had the default, and the program's search for lower electronic states. In a magnetic slab that search keeps the order of the slab's moments.", "PBEsol": "Converged in the same way at its own lattice constant (-0.2%), with a cutoff of 420 eV. Its points began at r²SCAN+rVV10's, and it had no search of its own for other sites or paths.", "RPBE": "Converged in the same way at its own lattice constant (+1.1%), with a cutoff of 420 eV. Its points began at r²SCAN+rVV10's, and it had no search of its own for other sites or paths.", "search": "The learned potential PET-MAD-S v1.6.0, corrected to this case's 51 r²SCAN+rVV10 points, proposed the structures. From 9 unlike places it found 1 site and traced 4 paths between sites, and 5 exchanges with one surface atom, of which DFT followed the lowest if it came within about 0.6 eV of the hops. Every energy here is DFT's, but which sites a saddle joins, and the stability of each point in other directions, rest on that corrected potential.", "left_out": "The energies have no zero-point or thermal part, and no spin–orbit coupling. The cell is neutral, and the surface has no defects but those named."}, "known_errors": ["Against 87 measured barriers on flat faces, mostly of metals, r²SCAN+rVV10's median error is 26% (0.08 eV), more often too high than too low, which misses our mark of 20%. Between cases that share an adatom or a substrate and differ by over 0.1 eV, it has the right order in 169 of 186 pairs, with a mean error of 47% of the mean difference. The measurements have errors too, and those of different laboratories sometimes differ severalfold. On the 67 that all three have, the median errors are 25% in r²SCAN+rVV10, 26% in PBEsol and 19% in RPBE.", "Against 26 measured adsorption energies of metal atoms, nearly all on metals, r²SCAN+rVV10's median error is 26% (0.53 eV; always guessing the measured median gives 15%), and it binds too strongly in 21. That misses our mark of 10%.", "A harder search from other starts, begun on another potential, was made for 24 random cases of this sort. It changed none of 31 barriers by over 0.03 eV, and 2 more had a value in only one of the searches. Rearranged structures are only met by chance, and it met one over 0.1 eV below the usual search's lowest in 1 of those cases. In one its lowest site was 1.6 eV (20%) higher.", "In 15 random cases on flat metals, two more layers with a finer k-mesh and more vacuum changed barriers by a mean of 0.01 eV (2% of their mean size) and at most 0.03 eV, and adsorption energies by a mean of 0.04 eV (1% or less of their mean size) and at most 0.14 eV. In 1 case the larger cell gave no barrier. In one more the two cells' lowest sites were unlike structures, 2.8 eV apart.", "In 11 random cases on flat metals, a wider cell changed barriers by a mean of 0.01 eV (3% of their mean size) and at most 0.07 eV, and adsorption energies by a mean of 0.04 eV (1% of their mean size) and at most 0.11 eV. In one more the two cells' lowest sites were unlike structures, 1.1 eV apart."], "meanings": "An adsorption energy is from the clean slab and the free atom, and is negative where the atom binds. A barrier for hopping is the highest saddle on the lowest route that was found from the adatom's lowest site to a copy of it, less that site's energy. A structure counts as rearranged, and not as a site, if an atom of the slab has left its place, or if the adatom lies over 2 Å below where it would touch the slab from above (by covalent radii). In an exchange the adatom takes a surface atom's place, and that atom becomes the adatom. Its barrier also counts from the lowest site.", "doubts": ["Some of these results are doubtful; see the notes after them."], "energies_eV": {"barrier for hopping, in the easiest direction": {"r²SCAN+rVV10": 1.981, "PBEsol": 1.909, "RPBE": 1.92}, "barrier for hopping, in any other direction": {"r²SCAN+rVV10": 2.113, "PBEsol": 2.052, "RPBE": 2.048}, "barrier for exchange with a surface atom": {"r²SCAN+rVV10": 2.165, "PBEsol": 1.835, "RPBE": 2.008}, "adsorption energy": {"r²SCAN+rVV10": -7.667, "PBEsol": -8.503, "RPBE": -6.88}}, "agreement_between_methods": ["The barrier for hopping spans 0.072 eV among these 3 methods, or 4% of their mean size.", "The adsorption energy spans 1.623 eV among these 3 methods, or 21% of their mean size.", "Of the easiest hop and exchange, the easiest hop is lower in r²SCAN+rVV10 and RPBE, while exchange is lower in PBEsol.", "They agree on the sign of each energy that more than one of them gives."], "rates_per_second": {"about": "At 25, 100, 250 and 400 °C, for crossing one copy of that saddle from the site that its barrier counts from, by transition-state theory with no tunnelling or recrossing. Every method takes r²SCAN+rVV10's prefactors, which treat the adatom alone, on a held slab, as a quantum harmonic oscillator. The prefactors haven't been checked against measurements, and an error of 0.1 eV in a barrier changes a rate 49-fold at 25 °C and 5.6-fold at 400 °C.", "hopping, in the easiest direction": {"prefactor": "2.1e12, 2.1e12, 2.1e12, 2.1e12 (from vibrations of 3.2, 3.3 and 4.8 THz at the site, and 4.4 and 5.2 THz across the saddle)", "r²SCAN+rVV10": "6.9e-22, 3.7e-15, 1.7e-7, 3.1e-3", "PBEsol": "1.1e-20, 3.5e-14, 8.6e-7, 1.1e-2", "RPBE": "7.4e-21, 2.5e-14, 6.7e-7, 8.9e-3", "fastest_over_slowest": "16, 9.4, 4.9, 3.5"}, "hopping, in any other direction": {"prefactor": "2.3e12, 2.3e12, 2.3e12, 2.3e12 (from vibrations of 3.2, 3.3 and 4.8 THz at the site, and 4.1 and 5.2 THz across the saddle)", "r²SCAN+rVV10": "4.4e-24, 6.6e-17, 1.0e-8, 3.5e-4", "PBEsol": "4.7e-23, 4.4e-16, 3.9e-8, 9.9e-4", "RPBE": "5.5e-23, 5.0e-16, 4.3e-8, 1.1e-3", "fastest_over_slowest": "13, 7.5, 4.2, 3.1"}, "exchange with a surface atom": {"prefactor": "2.1e12, 2.1e12, 2.1e12, 2.1e12 (assumed to be that for hopping in the easiest direction, so these rates may be tenfold off or more)", "r²SCAN+rVV10": "5.3e-25, 1.2e-17, 2.9e-9, 1.3e-4", "PBEsol": "2.0e-19, 3.5e-13, 4.4e-6, 3.9e-2", "RPBE": "2.4e-22, 1.6e-15, 9.6e-8, 2.0e-3", "fastest_over_slowest": "3.8e5, 2.9e4, 1.5e3, 3.0e2"}}, "routes_in_r²SCAN+rVV10": {"barrier for hopping, in the easiest direction": "On the corrected potential the route has 2 moves, of 3.2 and 3.2 Å, and advances by (3.2, 3.2) Å.", "barrier for hopping, in any other direction": "On the corrected potential the route has 2 moves, of 3.1 and 3.2 Å, and advances by (-3.2, 3.2) Å.", "barrier for exchange with a surface atom": "On the corrected potential the W atom that is pushed out ends 4.4 Å from where the adatom was."}, "sites_and_saddles_in_r²SCAN+rVV10": {"lowest site": {"place": "0.2 Å from a fourfold hollow", "nearest_neighbours_A": "1 W at 2.51, 2 W at 2.55, 1 W at 2.62, 1 W at 2.90", "height_over_the_clean_slab's_outermost_atom_A": 1.36, "most_displaced_atom_of_the_slab": "W, by 0.23 Å", "adatom's_Bader_charge_e": -0.8, "adatom's_Hirshfeld_moment_muB": 0.01, "cell's_moment_muB": 0.27, "change_in_the_work_function_eV": -0.2, "atoms_around_the_adatom_A": "Re 0.00 0.00 0.00; W 1.50 -1.50 -1.35; W -1.46 -1.62 -1.34; W 1.62 1.46 -1.34; W -1.60 1.60 -1.33; W 0.01 -0.01 -2.90"}, "saddle of the hop in the easiest direction": {"energy_over_the_lowest_site_eV": 1.981, "nearest_neighbours_A": "2 W at 2.37, 1 W at 2.60, 1 W at 2.61", "height_over_the_clean_slab's_outermost_atom_A": 0.79, "most_displaced_atom_of_the_slab": "W, by 0.94 Å, with its neighbours 1 Re at 2.37, 1 W at 2.53, 1 W at 2.57, 1 W at 2.67, 1 W at 2.92 Å", "adatom's_Bader_charge_e": -0.73, "adatom's_Hirshfeld_moment_muB": -0.03, "cell's_moment_muB": 12.84, "change_in_the_work_function_eV": 0.12, "adatom's_rough_share_of_the_motion_along_the_path": 0.82, "atoms_around_the_adatom_A": "Re 0.00 0.00 0.00; W -2.30 -0.03 -0.59; W 2.30 0.04 -0.60; W 0.01 -1.50 -2.13; W -0.01 1.51 -2.13; W -1.67 -2.88 -0.76; W 1.67 2.88 -0.76; W 1.72 -3.26 -0.79; W -1.72 3.27 -0.79; W -1.58 -0.01 -3.84; W 1.58 0.02 -3.84"}, "saddle of the hop in another direction": {"energy_over_the_lowest_site_eV": 2.113, "place": "a bridge", "nearest_neighbours_A": "2 W at 2.35, 2 W at 2.65", "height_over_the_clean_slab's_outermost_atom_A": 0.82, "most_displaced_atom_of_the_slab": "W, by 0.54 Å", "adatom's_Bader_charge_e": -0.72, "adatom's_Hirshfeld_moment_muB": -0.01, "cell's_moment_muB": 13.04, "change_in_the_work_function_eV": 0.13, "adatom's_rough_share_of_the_motion_along_the_path": 0.84, "atoms_around_the_adatom_A": "Re 0.00 0.00 0.00; W -0.06 2.26 -0.64; W 0.06 -2.26 -0.64; W -1.50 -0.03 -2.19; W 1.51 0.03 -2.19; W -2.92 1.49 -0.79; W 2.93 -1.49 -0.79; W -3.27 -1.43 -0.80; W 3.27 1.43 -0.80; W -0.01 1.61 -3.85; W 0.01 -1.61 -3.85"}, "saddle of the exchange": {"energy_over_the_lowest_site_eV": 2.165, "nearest_neighbours_A": "1 W at 2.40, 1 W at 2.56, 1 W at 2.59, 1 W at 2.61", "height_over_the_clean_slab's_outermost_atom_A": 0.6, "most_displaced_atom_of_the_slab": "W, by 1.42 Å, with its neighbours 1 W at 2.44, 1 Re at 2.56, 1 W at 2.61, 1 W at 2.70 Å", "adatom's_Bader_charge_e": -0.67, "adatom's_Hirshfeld_moment_muB": 0.03, "cell's_moment_muB": 0.6, "change_in_the_work_function_eV": 0.11, "adatom's_rough_share_of_the_motion_along_the_path": 0.46, "atoms_around_the_adatom_A": "Re 0.00 0.00 0.00; W 0.76 0.63 -2.19; W -1.77 -1.86 0.01; W 2.31 -1.02 -0.58; W -1.02 2.34 -0.54; W -2.36 0.50 -1.98; W 2.40 2.07 -0.61; W 0.66 -2.53 -1.99; W -0.85 -1.01 -3.68"}, "end of the exchange": {"nearest_neighbours_A": "1 W at 2.53, 1 W at 2.58, 1 W at 2.63, 1 W at 2.70, 1 W at 2.75, 1 W at 2.94, 1 W at 2.96", "height_over_the_clean_slab's_outermost_atom_A": -0.04, "most_displaced_atom_of_the_slab": "W, by 2.59 Å, with its neighbours 1 Re at 2.53, 1 W at 2.55, 1 W at 2.61, 1 W at 2.62, 1 W at 2.95 Å", "place": "in the place of the atom that it pushed out", "adatom's_Bader_charge_e": -0.52, "adatom's_Hirshfeld_moment_muB": -0.02, "cell's_moment_muB": 12.68, "change_in_the_work_function_eV": -0.31, "atoms_around_the_adatom_A": "Re 0.00 0.00 0.00; W -1.54 -1.40 1.44; W 1.58 -1.46 -1.42; W -1.59 -1.46 -1.50; W -1.54 1.68 -1.44; W 1.56 1.74 -1.44; W 2.92 0.29 0.05; W -0.09 -2.96 0.05; W 0.01 0.12 -3.05; W -3.16 0.12 0.06; W -0.15 3.45 0.02"}}, "clean_surface": {"work_function_eV": {"r²SCAN+rVV10": 4.43, "PBEsol": 4.42, "RPBE": 4.17}, "top_layer's_d_band_centre_from_the_Fermi_level_eV": {"r²SCAN+rVV10": {"W": 0.11}}, "largest_Hirshfeld_moment_of_an_atom_muB": {"r²SCAN+rVV10": 0.47, "PBEsol": 0.0, "RPBE": 0.0}}, "free_atom": {"moment_muB": {"r²SCAN+rVV10": 5.0, "PBEsol": 5.0, "RPBE": 5.0}}, "notes_on_the_results": {"doubts": ["For the clean slab, the program warned in r²SCAN+rVV10 that a lower electronic state was seen but not reached.", "The clean slab is magnetic in r²SCAN+rVV10 (up to 0.47 μB on an atom), but not in PBEsol and RPBE. That magnetism may be an error of the functional, which its values then carry."]}, "run_times": ["r²SCAN+rVV10 relaxation of a bulk metal in the DFT code (1 atoms): 9 s on 8 vCPUs (AMD EPYC).", "r²SCAN+rVV10 relaxation of a clean slab (96 atoms): 1,709 s on 16 vCPUs (AMD EPYC).", "search for sites and paths on the learned potential PET-MAD-S v1.6.0 (97 atoms): 385 s on 8 vCPUs (AMD EPYC).", "r²SCAN+rVV10 single points that steer the search in the DFT code, 8 runs (97 atoms): 23 to 121 s each on one H100.", "search for sites and paths on the learned potential PET-MAD-S v1.6.0, corrected to the DFT points so far, 7 runs (97 atoms): 263 to 612 s each on 8 vCPUs (AMD EPYC, Intel Xeon).", "r²SCAN+rVV10 points that settle a minimum, and its search for lower states, in the DFT code, 2 runs (97 atoms): 79 to 127 s each on one H100.", "r²SCAN+rVV10 points that settle a saddle, and its search for lower states, in the DFT code, 6 runs (97 atoms): 96 to 234 s each on one H100.", "r²SCAN+rVV10 single point of a clean slab, with the search for lower states, in the DFT code (96 atoms): 4,902 s on 16 vCPUs (AMD EPYC).", "r²SCAN+rVV10 states of a free atom in the DFT code (1 atoms): 34 s on 8 vCPUs (AMD EPYC).", "r²SCAN+rVV10 single points for the adatom's vibrations in the DFT code, 5 runs (97 atoms): 57 to 101 s each on one H100.", "PBEsol relaxation of a bulk metal in the DFT code (1 atoms): 8 s on 8 vCPUs (AMD EPYC).", "PBEsol relaxation of a clean slab, 2 runs (96 atoms): 51 to 537 s each on 16 vCPUs (AMD EPYC).", "PBEsol single point of a clean slab, with the search for lower states, in the DFT code (96 atoms): 509 s on 16 vCPUs (AMD EPYC).", "PBEsol states of a free atom in the DFT code (1 atoms): 11 s on 8 vCPUs (AMD EPYC).", "PBEsol points that settle a minimum, and its search for lower states, in the DFT code (97 atoms): 53 s on one H100.", "PBEsol points that settle a saddle, and its search for lower states, in the DFT code, 5 runs (97 atoms): 59 to 128 s each on one H100.", "RPBE relaxation of a bulk metal in the DFT code (1 atoms): 7 s on 8 vCPUs (AMD EPYC).", "RPBE relaxation of a clean slab, 2 runs (96 atoms): 40 to 506 s each on 16 vCPUs (AMD EPYC).", "RPBE single point of a clean slab, with the search for lower states, in the DFT code (96 atoms): 444 s on 16 vCPUs (AMD EPYC).", "RPBE states of a free atom in the DFT code (1 atoms): 10 s on 8 vCPUs (AMD EPYC).", "RPBE points that settle a minimum, and its search for lower states, in the DFT code (97 atoms): 73 s on one H100.", "RPBE points that settle a saddle, and its search for lower states, in the DFT code, 5 runs (97 atoms): 52 to 92 s each on one H100."]}